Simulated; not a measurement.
{"formula": "GdCo2B2C", "space_group": "I4/mmm", "property": "magnetic ground state among collinear orders", "method": {"name": "r²SCAN", "program": "dft", "known_error": "On metals of V to Ni other than oxides and halides in our tests, it told rightly whether a magnet has a net moment or is an antiferromagnet in 82 of 96, made strong magnets' net moments 14% too large on average, and gave moments to 13 of 22 that have no magnetic order. Its competing phases and elements may have used one too. Put on one zero, their energies agreed within 0.13 meV per atom in nine of ten, but about one magnetic run in fifty ended in another state."}, "notes": ["The moments are spins alone, and a site's is that within a sphere whose radius is about 0.4 of its atom's shortest bond.", "r²SCAN puts the magnetic metals Cr, Fe and Co too low in energy beside many of their compounds, so one that has been made can seem unstable, most of all where that element is among its competing phases.", "r²SCAN can give a metal moments that are too large, or that the real one lacks, and can choose the wrong order."], "caution": "Some of these results are doubtful; see the notes after them.", "structure": {"cell": {"a": 3.534, "c": 10.455}, "sites": [["Gd", "2a", 0, 0, 0], ["Co", "4d", 0, 0.5, 0.25], ["B", "4e", 0, 0, 0.3562], ["C", "2b", 0, 0, 0.5]], "relaxed_in": "r²SCAN", "starting_structure": "a calculated one from the Materials Project"}, "values": {"magnetic_order": "antiferromagnetic", "kind_of_order_is_decided_in_this_method": true, "net_moment_μB_per_formula_unit": 0.0, "site_moments_μB": {"Gd": [6.91, -6.91], "Co": [1.03, -1.03], "B": [0.05, -0.05], "C": [0.03, -0.03]}, "list_of_orders": [{"order": "the ground state's order (spins opposed in none of the Co–Co pairs at 2.50 Å, all at 5.15 Å, none of the Gd–Gd pairs at 3.54 Å, all at 5.73 Å and half of the Co–Gd pairs at 3.12 Å)", "energy_meV_per_magnetic_atom": -18.5}, {"order": "Co opposed to Gd (spins opposed in none of the Co–Co pairs at 2.50 Å, none at 5.15 Å, none of the Gd–Gd pairs at 3.54 Å, none at 5.73 Å and all of the Co–Gd pairs at 3.12 Å) (0.5 μB on Co)", "energy_meV_per_magnetic_atom": 0}, {"order": "spins opposed in half of the Co–Co pairs at 2.50 Å, none at 5.15 Å, all of the Gd–Gd pairs at 3.54 Å, half at 5.73 Å and half of the Co–Gd pairs at 3.12 Å (0.5 μB on Co)", "energy_meV_per_magnetic_atom": 4.4}]}, "ground_state": {"method": "r²SCAN", "program": "dft", "energy_above_hull_meV_per_atom": 41}, "notes_on_the_results": {"notes": ["By their coarse meshes of k-points, the list's energies can be several meV off.", "Co spins are parallel out to 5.00 Å, and opposed in all of the Co–Co pairs at 5.23 Å and in none at 5.59 Å. Gd spins are parallel out to 5.00 Å, and opposed in all of the Gd–Gd pairs at 5.79 Å and in none at 7.07 Å. The spins form (001) layers 2.6 Å apart, two up and two down.", "This is the lowest state found from nine collinear starts. The list's distances and energies, per Gd or Co atom, are from rougher runs with fewer k-points, on the structure relaxed from parallel spins. With the two compared states relaxed and with the full k-points, this state lies 24 meV per Gd or Co atom below the state that parallel spins led to. Some spins of a parallel start turned over by themselves, so there is no relaxed parallel state to compare with. The list leaves out further states, from +7.6 up."]}}